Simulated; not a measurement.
{"formula": "Ba2Pt4InGe3", "space_group": "P-4m2", "property": "orbital make-up of the electronic states", "method": {"name": "r²SCAN, with Löwdin's projections of the states", "program": "our DFT code", "known_error": "In our tests on 61 crystals, our DFT code and VASP agreed within 0.05 eV on a centre and 1 point on a share nine times in ten, but another choice of orbitals often changes a share by 10 to 60% of itself, and typically moves a centre by 0.1 eV, or by 0.3 for an early metal's d and 0.7 for a metal's p."}, "notes": ["Our DFT code projects the states on free atoms' orbitals, made orthogonal by Löwdin's method, and our own script averages over energy, so counts and shares are approximate.", "A shell's centre is the mean energy of the middle 80% of its filled states, over all its element's atoms, and its marks are the means around their 10% and 90% points. Its count includes its share of the bonds, so a formally empty shell has one too.", "Energies are from the Fermi level, and states are counted down to −12 eV, or −17 for Ba 5p, In 5s, In 5p, Ge 4s and Ge 4p. A shell may have gaps between its marks, so its centre is a mean and needn't be a level. Weight in a distant band can pull a mark far out, and the centre too.", "Densities of states are of both spins, and are converged to about 5%, except beside narrow peaks and in dips. Those at the Fermi level are averaged over about 0.1 eV, so beside a steep edge they take in its tail.", "The rest of the states lies in shells that aren't named, such as most elements' outer s, or in no orbital, as between the atoms. Most metals' empty p shells aren't projected on, so their neighbours' counts and shares take in part of that weight.", "The empty d shell of Ba is projected on for the shares, and not for the counts.", "The d shell of Ba is wide enough to take in part of the neighbours' states, so its weight at the Fermi level can be too high.", "These states are calculated without spin–orbit coupling, which would split Ba 5p, In 5p and Pt 5d."], "values": {"filled_shells": {"Ba 5p": {"electrons_per_atom": 6.0, "centre_eV": -13.24, "lower_mark_eV": -13.5, "upper_mark_eV": -11.7}, "Pt 5d": {"electrons_per_atom": 9.1, "centre_eV": -3.36, "lower_mark_eV": -4.9, "upper_mark_eV": -1.8}, "In 5s": {"electrons_per_atom": 1.3, "centre_eV": -5.64, "lower_mark_eV": -8.5, "upper_mark_eV": -1.2}, "In 5p": {"electrons_per_atom": 2.0, "centre_eV": -3.62, "lower_mark_eV": -10.1, "upper_mark_eV": -0.3}, "Ge 4s": {"electrons_per_atom": 1.6, "centre_eV": -8.71, "lower_mark_eV": -10.3, "upper_mark_eV": -2.4}, "Ge 4p": {"electrons_per_atom": 3.0, "centre_eV": -3.45, "lower_mark_eV": -6.3, "upper_mark_eV": -0.4}}, "states_at_the_fermi_level_per_eV_per_atom": 0.58, "mean_states_per_eV_per_atom_in_ranges_from_the_fermi_level": {"−1.5 to 0 eV": 0.49, "−0.3 to 0 eV": 0.58, "0 to 0.3 eV": 0.48, "0 to 1.5 eV": 0.43}, "shares_at_the_fermi_level_percent": {"Ge 4p": 31, "Pt 5d": 24, "Ba 5d": 20, "In 5p": 12, "Ge 4s": 3, "In 5s": 1, "the rest": 9}, "states_at_the_fermi_level_per_eV_per_atom_of_its_element": {"Ba 5d": 0.57, "Pt 5d": 0.35, "In 5s": 0.049, "In 5p": 0.68, "Ge 4s": 0.064, "Ge 4p": 0.61}}, "structure": {"cell": {"a": 4.566, "c": 10.371}, "sites": [["Ba", "2g", 0, 0.5, 0.2457], ["Pt", "1a", 0, 0, 0], ["Pt", "1b", 0.5, 0.5, 0], ["Pt", "2g", 0, 0.5, 0.637], ["In", "1c", 0.5, 0.5, 0.5], ["Ge", "1d", 0, 0, 0.5], ["Ge", "2g", 0, 0.5, 0.8842]], "relaxed_in": "r²SCAN", "starting_structure": "a calculated one from the Alexandria database"}, "ground_state": {"method": "r²SCAN", "program": "our DFT code", "energy_above_hull_meV_per_atom": 67, "magnetic_order": "none"}, "notes_on_the_results": {"notes": ["Within 1.5 eV of the Fermi level the density of states, per eV and atom and averaged over about 0.1 eV, is highest (0.61) at −0.05 eV. Within 1.5 eV of the Fermi level it is lowest (0.34) at +1.40 eV."]}, "run_times": {"this_property": ["Our DFT code, r²SCAN single point with density of states, 2 runs (10 atoms, 256 k-points, 1,575-point k-mesh for the density of states): 42 to 44 s each on 16 vCPUs (AMD EPYC).", "Of these, the runs added for the analysis of the shells (methods run: r²SCAN) used 12 vCPU-minutes.", "Of these, the runs added for the analysis of the Fermi level (methods run: r²SCAN) used 11 vCPU-minutes.", "A calculation may also rest on runs that weren't added for it."]}}